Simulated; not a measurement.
{"formula": "Cu3AsS4", "space_group": "I-42m", "property": "point defect", "of": {"defect": "F on S's site"}, "method": {"name": "HSE06 supercell at one k-point, with the atoms held where r²SCAN left them after a search in PBEsol, and corrected for its size", "program": "VASP 6.6.1, with our DFT code for the band gap and the permittivities, our DFT code for the step to the valence-band top, and pydefect 0.10.1 for the correction", "known_error": "Twenty donors' levels were 0.13 eV from measured ones on average, but the eight deeper than 0.1 eV were 0.3 off and the worst 1.2; those tests had no host whose gap r²SCAN closes. Any check of this hybrid's levels against measurement, here or in the notes, used r²SCAN's step from the supercell's highest filled level to the valence-band top. None was repeated with the hybrid's own step, which is used here. That step is calculated in our DFT code, and is taken to be the same in VASP."}, "notes": ["Charges from +1 to −1 were calculated, in a supercell of 48 atoms whose images lie 9.8 Å apart. There, at one mean-value k-point, away from Γ, VASP relaxed eight defect structures with PBEsol, and then, with r²SCAN, the best at each charge that the defect held. A relaxation stops, often at its first step in the second functional, once it is predicted to gain under 4 meV more in the first or 8 meV in the second, and that gain is counted. One that runs out of steps may have up to 50 meV left. The size correction (after Kumagai and Oba) uses a static permittivity of 15.9 to 16.4 by axis, from our DFT code's perturbation theory with r²SCAN. That functional gives this crystal next to no gap, so the permittivity is a rough one, from a coarse k-mesh that avoids the points of high symmetry.", "Only the nearest neighbours are listed, so longer bonds may be left out.", "The remaining notes are on the crystal's structure and ground state.", "r²SCAN puts Cu's and Ag's filled d levels too high, so such a compound's gap is typically 0.6 to 1.1 eV too narrow, and can close."], "caution": "Some of these results are doubtful; see the notes after them.", "structure": {"cell": {"a": 5.259, "c": 10.481}, "sites": [["Cu", "2a", 0, 0, 0], ["Cu", "4d", 0, 0.5, 0.25], ["As", "2b", 0, 0, 0.5], ["S", "8i", 0.2531, 0.2531, 0.1258]], "relaxed_in": "r²SCAN", "starting_structure": "a calculated one from the Materials Cloud three-dimensional crystals database, as copied in the data set Massive Atomic Diversity"}, "values": {"host_band_gap_eV": 0.73, "stable_charges": [0, -1], "further_charges_may_be_stable": true, "transition_levels": [{"charges": "0/-1", "above_valence_band_eV": null, "below_conduction_band_eV": null}]}, "ground_state": {"method": "r²SCAN", "program": "our DFT code", "energy_above_hull_meV_per_atom": 22, "magnetic_order": "none"}, "notes_on_the_results": {"notes": ["VASP then ran HSE06 on two of the defect's structures and on the perfect cell, with the atoms held. Those are the states that were stable in r²SCAN or might become so, and the hybrid hasn't tested any other charge. The valence-band top is the perfect cell's highest level, moved by HSE06's own step from its k-point to the true top, and the gap of 0.7 eV is HSE06's by our DFT code. The step from the perfect cell's highest filled level to the valence-band top is 0.19 eV, by two HSE06 runs in our DFT code on r²SCAN's structures: the perfect supercell at its one k-point, and the crystal's own cell on a k-mesh. Having only one k-point shifts that level, usually downwards through the exact exchange, and counting the step from it cancels that error.", "As the Fermi level rises through the gap, the defect's charge goes from 0 to −1. (0/−1) isn't settled: at a charge of 0, not every starting structure settled in the search for a distortion that traps its hole. It isn't known whether the defect can turn positive.", "Counting from the valence-band top, the study from r²SCAN's energies, in the same gap, has (0/−1) not settled.", "At a charge of −1, it has 3 Cu at 2.10 to 2.22 Å, where S had 1 As at 2.26 Å and 3 Cu at 2.27 to 2.30 Å (of which 1 As is now 2.83 Å away), and lies 0.8 Å off the site.", "In HSE06 some of the charge is in a band at a charge of 0, so that state is left out.", "These further numbers aren't settled. A state at a charge of 0 isn't counted, since some of the charge is in a band. If it is counted, then by HSE06's own states, at 0 and −1, (0/−1) lies 0.04 eV above the valence-band top. The energy of so spread a hole depends on the cell. At its one k-point, the perfect crystal's highest filled level lies 0.19 eV below the valence-band top, and the hole gains up to 0.15 eV by exchange with itself.", "The study in r²SCAN has this doubt. By a count of its electrons it could be a donor, but no run at a positive charge gave a state that is counted. r²SCAN's valence band lies above HSE06's, and may cover a donor level. So any level near that band may be wrong, and a positive charge may be stable."]}, "run_times": {"this_property": ["Our DFT code, r²SCAN single point, 2 runs (8 atoms): 7 s (75 k-points) and 11 s (245 k-points) on 4 vCPUs (AMD EPYC).", "Our DFT code, r²SCAN single point with band energies, 3 runs (8 atoms, 147 k-points): from 12 s (bands at 4 k-points) to 22 s (bands at 90 k-points) on 4 vCPUs (AMD EPYC), summing to 47 s.", "Our DFT code, r²SCAN single point with band energies (8 atoms, 147 k-points, bands at 463 k-points): 17 s on 16 vCPUs (AMD EPYC).", "Our DFT code, HSE06 single point with band energies, 2 runs (8 atoms, 5×5×5 k-mesh): 54 s (bands at 3 k-points) and 58 s (bands at 4 k-points) on 16 vCPUs (AMD EPYC).", "Our DFT code, HSE06 single point (8 atoms, 5×5×5 k-mesh): 28 s on 16 vCPUs (AMD EPYC).", "Our DFT code, r²SCAN DFPT permittivity and Born charges with their ground state (8 atoms, 75 k-points): 3.4 min on 4 vCPUs (AMD EPYC).", "Our DFT code, r²SCAN DFPT Γ-point phonons with their ground state (8 atoms, 75 k-points): 24 min on 4 vCPUs (AMD EPYC).", "pydefect, finite-size charge corrections, 8 runs: 2 to 3 s each on 4 vCPUs, summing to 20 s.", "Our DFT code, HSE06 single point of the perfect supercell for the step to the valence-band top (48 atoms, 1 k-point): 46 s on 16 vCPUs (Intel Xeon).", "Our DFT code, HSE06 single point with band edges for the step to the valence-band top (8 atoms, 180 k-points): 37 s on 16 vCPUs (Intel Xeon).", "Its runs, timed or not, include those on the perfect crystal, and the semilocal search for the defect's structures."]}}